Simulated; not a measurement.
{"formula": "Mg8Sb", "space_group": "I4/mmm", "property": "relaxed structure and formation energy", "method": {"name": "r²SCAN", "program": "dft", "known_error": "On alloys and other crystals with few anions or none in our tests, it missed measured formation enthalpies by 0.05 eV per atom and volumes by 1.5% on average. Its competing phases and elements may have used any of our builds. Put on one zero, their energies agreed within 0.13 meV per atom in nine of ten, but about one magnetic run in fifty ended in another state."}, "notes": ["A learned potential took the relaxation's first steps, and DFT finished it. No distortion of lower symmetry was looked for, except any that an order of spins or orbitals brings, so the crystal may be unstable against one.", "The values with spin–orbit coupling rest on a further run, with no atom moved. All the others leave it out.", "The hull is built from a list of measured and predicted phases of these elements, in the same method. Most of those were relaxed by a learned potential and then loosely by DFT, which in a few left the potential's cell as it was.", "The states at the Fermi level are averaged over about 0.1 eV.", "A label such as Mg1 counts that element's sites, in the structure's order.", "The formation energy is relative to hcp Mg and rhombohedral Sb.", "Our list of phases has no other structure of this formula, so none was compared."], "structure": {"cell": {"a": 9.707, "c": 4.344}, "sites": [["Mg", "8h", 0.332, 0.332, 0], ["Mg", "8i", 0.335, 0, 0], ["Sb", "2a", 0, 0, 0]], "relaxed_in": "r²SCAN", "before_relaxation": {"source": "a calculated one from the Alexandria database", "space_group": "I4/mmm", "cell": {"a": 9.687, "c": 4.45}, "sites": [["Mg", "8h", 0.3319, 0.3319, 0], ["Mg", "8i", 0.3358, 0, 0], ["Sb", "2a", 0, 0, 0]]}}, "values": {"formation_energy_eV_per_atom": -0.053, "energy_above_hull_meV_per_atom": 90, "cohesive_energy_eV_per_atom": 1.86, "band_gap_eV": 0.0, "states_at_fermi_level_per_eV_per_atom": 0.4, "unenhanced_sommerfeld_coefficient_mJ_per_K2_per_mol_of_atoms": 0.95, "density_g_per_cm3": 2.57, "volume_Å3_per_atom": 22.74, "magnetic_order": "none", "formation_energy_with_spin_orbit_eV_per_atom": -0.053, "band_gap_with_spin_orbit_eV": 0.0, "states_at_fermi_level_with_spin_orbit_per_eV_per_atom": 0.4, "dimensions_of_bonding": 3, "is_polar": false, "nearest_neighbours_Å": {"Mg–Mg": 3.13, "Mg–Sb": 3.17}, "neighbours": {"Mg1": "10 Mg at 3.13 to 3.26 Å and 2 Sb at 3.17 Å [cuboctahedron]", "Mg2": "11 Mg at 3.14 to 3.22 Å and 1 Sb at 3.25 Å [cuboctahedron]", "Sb": "12 Mg (8 at 3.17 and 4 at 3.25 Å) [cuboctahedron]"}, "lowest_mixture_of_other_formulas": [{"formula": "Mg", "share_of_atoms": 0.722}, {"formula": "Mg3Sb2", "space_group": "Ia-3", "share_of_atoms": 0.278, "formation_energy_eV_per_atom": -0.517, "structure_is_from": "the Materials Project"}], "energy_above_that_mixture_meV_per_atom": 90}, "notes_on_the_results": {"notes": ["The Mg₃Sb₂ in the mixture lies 21 meV per atom below its usual form, which is in space group P-3m1 (COD 1539534).", "The relaxed crystal is itself among the listed phases, one from Alexandria.", "No moments survive from a start with parallel spins. The first, coarse run had moments, which died in the relaxation."]}, "run_times": {"relaxation_and_ground_state": ["The learned potential PET-MAD, first guess at the structure, which DFT may not use (9 atoms): 10 s on 4 vCPUs (Intel Xeon).", "r²SCAN single point, 4 runs (9 atoms): from 8 s (648 k-points) to 16 s (48 k-points, spin-polarised) on 4 vCPUs (AMD EPYC), summing to 45 s.", "r²SCAN relaxation, 3 runs (9 atoms): from 10 s (180 k-points, spin-polarised, 4 steps) to 14 s (648 k-points, 5 steps) on 16 vCPUs, summing to 35 s.", "r²SCAN single point with band energies (9 atoms, 320 k-points, bands at 129 k-points): 10 s on 16 vCPUs (AMD EPYC).", "r²SCAN single point with density of states (9 atoms, 81 k-points, 648-point k-mesh for the density of states): 10 s on 4 vCPUs (AMD EPYC).", "r²SCAN+SOC single point with density of states (9 atoms, 81 k-points, 648-point k-mesh for the density of states): 7 s on 16 vCPUs (AMD EPYC).", "Together these used 18 vCPU-minutes."]}}